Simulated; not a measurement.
{"formula": "W2Mo8Cr", "space_group": "C2/m", "property": "magnetic moments under pressure", "method": {"name": "r²SCAN, from cells of slightly less and more volume with the shape and atoms relaxed, at 0 K", "program": "dft", "known_error": "In our tests of r²SCAN on three strongly magnetic metals, the net moment's fall with pressure was within 12% of the measured one in two of them, but three times too small in YFe₂, and in 29 crystals whose d ln m/d ln V was 1 or more, another meta-GGA found no magnetic order in half, and typically differed by a factor of two in the rest."}, "notes": ["The values leave out spin–orbit coupling.", "The remaining notes are on the crystal's structure and ground state.", "r²SCAN puts the magnetic metals Cr, Fe and Co too low in energy beside many of their compounds, so one that has been made can seem unstable, most of all where that element is among its competing phases.", "r²SCAN can give a metal moments that are too large, or that the real one lacks, and can choose the wrong order."], "values": {"log_moment_slope_with_log_volume": 15.0, "hydrostatic_bulk_modulus_GPa": 257}, "structure": {"cell": {"a": 15.962, "b": 3.136, "c": 7.011, "beta": 105.33}, "sites": [["W", "4i", 0.2727, 0, 0.3629], ["Mo", "4i", 0.0899, 0, 0.4515], ["Mo", "4i", 0.1804, 0, 0.9097], ["Mo", "4i", 0.3656, 0, 0.8204], ["Mo", "4i", 0.4551, 0, 0.2693], ["Cr", "2a", 0, 0, 0]], "relaxed_in": "r²SCAN", "starting_structure": "a calculated one from the Alexandria database"}, "ground_state": {"method": "r²SCAN", "program": "dft", "energy_above_hull_meV_per_atom": 56, "magnetic_order": "antiferromagnetic"}, "notes_on_the_results": {"notes": ["With 2% less and more volume (steps of 0.02 in ln V), and the shape and atoms relaxed, in the same magnetic order, the pressure changes by +5.37 and −4.89 GPa, which is a bulk modulus of 257 GPa. Each 1% of volume changes a by 0.34%, b by 0.33% and c by 0.33%, and the angles too.", "The integral of the spin density's size, which is 0.29 μB per atom, changes by −32.71% when squeezed and by +27.17% when stretched, so d ln m/d ln V is 14.97."]}, "run_times": {"this_property": ["r²SCAN relaxation in a fixed cell, 8 runs (22 atoms, 280 k-points, spin-polarised): from 53 s (4 steps) to 3.3 min (5 steps) on 16 vCPUs, summing to 18 min."]}}